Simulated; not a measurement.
{"formula": "Cu2InAlTe4", "space_group": "I-42m", "property": "point defect", "of": {"defect": "Mg on In's site"}, "method": {"name": "HSE06 supercell at one k-point, with the atoms held where r²SCAN+rVV10 left them after a search in PBEsol, and corrected for its size", "program": "VASP 6.6.1, with our DFT code for the band gap and the permittivities, and pydefect 0.10.1 for the correction"}, "notes": ["Charges from +1 to −1 were calculated, in a supercell of 48 atoms whose images lie 11.4 Å apart. There, at one mean-value k-point, away from Γ, VASP relaxed eight defect structures with PBEsol, and then, with r²SCAN+rVV10, the best at each charge that the defect held. A relaxation stops, often at its first step in the second functional, once it is predicted to gain under 4 meV more in the first or 8 meV in the second, and that gain is counted. One that runs out of steps may have up to 50 meV left. The size correction (after Kumagai and Oba) uses a static permittivity of 11.5 to 12.0 by axis.", "Only the nearest neighbours are listed, so longer bonds may be left out.", "A shallow level's depth isn't the hybrid's own, since the model takes its mass and permittivity from the study in r²SCAN.", "The remaining notes are on the crystal's structure and ground state.", "r²SCAN+rVV10 puts Cu's and Ag's filled d levels too high, so such a compound's gap is typically 0.6 to 1.1 eV too narrow, and can close.", "With spin–orbit coupling a gap in r²SCAN+rVV10 is usually too narrow, so it needn't be nearer the real one than the gap without."], "caution": "Some of these results are doubtful; see the notes after them.", "values": {"host_band_gap_eV": 1.19, "stable_charges": [0, -1], "transition_levels": [{"charges": "0/-1", "above_valence_band_eV": 0.05, "below_conduction_band_eV": 1.15, "kind": "shallow acceptor"}]}, "structure": {"cell": {"a": 6.1, "c": 12.197}, "sites": [["Cu", "4d", 0, 0.5, 0.25], ["In", "2a", 0, 0, 0], ["Al", "2b", 0, 0, 0.5], ["Te", "8i", 0.2372, 0.2372, 0.3638]], "relaxed_in": "r²SCAN+rVV10", "starting_structure": "a calculated one from the Alexandria database"}, "ground_state": {"method": "r²SCAN+rVV10", "program": "our DFT code", "energy_above_hull_meV_per_atom": 3, "magnetic_order": "none"}, "notes_on_the_results": {"notes": ["VASP then ran HSE06 on two of the defect's structures and on the perfect cell, with the atoms held. Those are the states that were stable in r²SCAN or might become so, and the hybrid hasn't tested any other charge. The valence-band top is the perfect cell's highest level, moved by r²SCAN's step from its k-point to the true top, and the gap of 1.2 eV is HSE06's by our DFT code. These values leave out spin–orbit coupling, which narrows the ground state's gap by 0.16 eV.", "As the Fermi level rises through the gap, the defect's charge goes from 0 to −1. (0/−1) is shallow: no deeper state of its hole was found, and a hydrogen-like model with a calculated band mass of 0.48 free-electron masses binds it by roughly 0.046 eV. No positive state was found to be stable in the gap.", "Counting from the valence-band top, the study from r²SCAN+rVV10's energies, in the same gap, has (0/−1) shallow, about 0.046 eV from the valence-band top by a hydrogen-like model.", "At a charge of −1, it has 4 Te at 2.77 Å, where In had 4 Te at 2.81 Å.", "In HSE06 some of the charge is in a band at a charge of 0, so that state is left out.", "These further numbers aren't settled. A state at a charge of 0 isn't counted, since some of the charge is in a band. If it is counted, then by HSE06's own states, at 0 and −1, (0/−1) lies 0.16 eV above the valence-band top. The energy of so spread a hole depends on the cell. At its one k-point, the perfect crystal's highest filled level lies 0.11 eV below the valence-band top, and the hole gains up to 0.10 eV by exchange with itself."], "on_the_method": {"known_error": "Only two deep acceptors' levels were checked, which were 0.06 and 0.13 eV deeper than measured."}}, "run_times": {"this_property": ["Our DFT code, r²SCAN single point, 2 runs (8 atoms): 9 s (75 k-points) and 13 s (200 k-points) on 4 vCPUs (AMD EPYC).", "Our DFT code, r²SCAN single point with band energies, 3 runs (8 atoms): from 9 s (5×5×5 k-mesh, bands at 7 k-points) to 28 s (5×5×5 k-mesh, bands at 70 k-points) on 4 vCPUs, summing to 46 s.", "Our DFT code, HSE06 single point with band energies (8 atoms, 75 k-points, bands at 2 k-points): 67 s on 16 vCPUs (AMD EPYC).", "Our DFT code, r²SCAN DFPT Γ-point phonons, permittivity and Born charges with their ground state (8 atoms, 200 k-points, further k-points of its own for the field's response): 75 s on 16 vCPUs (AMD EPYC).", "pydefect, finite-size charge corrections, 8 runs: 2 to 4 s each on 4 vCPUs (AMD EPYC), summing to 24 s.", "Its runs, timed or not, include those on the perfect crystal, and the semilocal search for the defect's structures."]}}